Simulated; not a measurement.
{"formula": "PbHfO3", "space_group": "Pbam", "property": "relaxed structure and ground state", "method": {"name": "BEEF-vdW", "program": "VASP 6.6.1", "in_general": "The crystal is relaxed with density functional theory in VASP, a plane-wave PAW code, using BEEF-vdW, a nonlocal van der Waals functional that was trained on molecules, solids and surfaces, with spin. DFT starts from a learned potential's guess (PET-MAD or PET-OMat) where that lies near the starting structure, and from the starting structure too where the guess goes far. A few collinear magnetic orders are tried wherever a moment survives, and the relaxation keeps the starting symmetry unless such an order lowers it. All this is at 0 K, for perfectly ordered crystals, without zero-point energy, spin–orbit coupling or a Hubbard U. VASP gives the energies, forces and stresses, and our own optimiser moves the atoms and the cell, with the stress corrected for the finite cutoff.", "caveats": ["Spin–orbit coupling, which is left out, may narrow this gap. In our tests on 186 insulators with lead, pooled over methods from PBE and r²SCAN to hybrids and G₀W₀, it took 0.3 eV off the gap in the median, and up to 1.4."]}, "structure": {"cell": {"a": 5.923, "b": 11.84, "c": 8.286}, "sites": [["Pb", "4g", 0.2113, 0.1297, 0], ["Pb", "4h", 0.2082, 0.1241, 0.5], ["Hf", "8i", 0.2425, 0.3759, 0.2504], ["O", "4e", 0, 0, 0.2902], ["O", "4f", 0, 0.5, 0.2706], ["O", "4g", 0.2126, 0.902, 0], ["O", "4h", 0.2331, 0.8465, 0.5], ["O", "8i", 0.0229, 0.2416, 0.2217]], "relaxed_in": "BEEF-vdW", "starting_structure": "a measured one from the Crystallography Open Database", "before_relaxation": {"space_group": "Pbam", "cell": {"a": 5.84, "b": 11.706, "c": 8.175}, "sites": [["Pb", "4g", 0.2072, 0.1298, 0], ["Pb", "4h", 0.2114, 0.1232, 0.5], ["Hf", "8i", 0.2421, 0.3745, 0.2545], ["O", "4e", 0, 0, 0.2932], ["O", "4f", 0, 0.5, 0.265], ["O", "4g", 0.1996, 0.9017, 0], ["O", "4h", 0.2329, 0.8439, 0.5], ["O", "8i", 0.028, 0.241, 0.219]]}}, "values": {"volume_Å3_per_atom": 14.53, "density_g_per_cm3": 9.92, "formation_energy_eV_per_atom": -2.561, "band_gap_eV": 2.8, "least_direct_gap_eV": 2.8, "magnetic_order": "none"}, "measured": ["Measured at an unlisted temperature: a = 5.840 Å, b = 11.706 Å and c = 8.175 Å (Philosophical Magazine, Part A 79, 847, 1999; COD 1521291). The relaxed volume is 4.0% larger. In the measured cell, the relaxed fractional coordinates put every atom within 0.08 Å of its measured place."], "notes_on_the_results": {"notes": ["Relaxed PbHfO₃: space group Pbam, 40 atoms in the primitive cell, 14.53 Å³ per atom, 9.92 g/cm³", "Neighbours: Pb1 has 6 O at 2.52 to 3.02 Å [2 more O at 3.12 Å]. Pb2 has 8 O at 2.59 to 2.96 Å [4 more O at 3.29 to 3.36 Å]. Hf has 6 O at 2.06 to 2.18 Å [HfO₆ octahedron, angles 84 to 97°]. O1, O3 and O4 have 2 Hf at 2.10 to 2.14 Å (158 to 162° apart) and 2 Pb at 2.54 to 2.70 Å. O2 has 2 Hf at 2.06 Å (171° apart) and 2 Pb at 2.96 Å. O5 has 2 Hf at 2.07 and 2.18 Å (163° apart) and 3 Pb (1 at 2.52, 1 at 2.91 and 1 at 3.02 Å). The shortest Pb–Hf distance is 3.45 Å and Pb–Pb 3.84 Å.", "Formation energy: −2.561 eV per atom, from fcc Pb (space group Fm-3m), hcp Hf (space group P6_3/mmc) and O₂ molecules.", "Magnetism: no moments survive from a start with parallel spins.", "Band gap (BEEF-vdW): 2.80 eV, direct, at Γ. The valence bands are as high at the zone-boundary point k = (0.5, 0, 0), to within 0.01 eV. Spin–orbit coupling, which is left out, may narrow this gap. In our tests on 186 insulators with lead, pooled over methods from PBE and r²SCAN to hybrids and G₀W₀, it took 0.3 eV off the gap in the median, and up to 1.4. Here k is in the reciprocal axes of the conventional cell."]}, "run_times": {"this_calculation": ["The learned potential PET-MAD, first guess at the structure, which DFT may not use (40 atoms): 22 s on 4 vCPUs (AMD EPYC).", "VASP, BEEF-vdW single point, 2 runs (40 atoms): 5.1 min (12 k-points, spin-polarised, light settings) and 8.1 min (36 k-points) on 32 vCPUs.", "The learned potential PET-OMat, finite-difference Hessian to precondition DFT's relaxation (40 atoms): 15 s on 4 vCPUs (AMD EPYC).", "VASP, BEEF-vdW relaxation (40 atoms, 12 k-points, 5 steps): 18 min on 32 vCPUs (AMD EPYC).", "VASP, BEEF-vdW single point with band energies (40 atoms, 16 k-points, bands at 62 k-points): 40 min on 32 vCPUs (AMD EPYC).", "Together these used 38 vCPU-hours."]}}